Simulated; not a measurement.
{"formula": "CrFeRh6", "space_group": "P4/mmm", "property": "magnetocrystalline anisotropy and orbital moments", "method": {"name": "r²SCAN with spin–orbit coupling, in the projected form, by second variation, summed by tetrahedra", "program": "dft", "known_error": "On 20 ferromagnetic metals in our tests, given their measured structures and orders, it had the measured easy direction for 16 and the anisotropy constant within a factor of two for 10, but another order can reverse its sign. r²SCAN has no unique form for spins that can tilt. On 60 random magnets with small cells, in the DFT code but with smearing, older PAW data and coarser k-meshes, the spin–orbit part in its multicollinear form, which we trust less, differed from the projected form's by a median of 21%, and had the other sign for 6. In the projected form, second variation came within 10% of self-consistent runs for 56 of the 58 of those that had both."}, "notes": ["In the calculated order, spins are opposed in all of the Cr–Fe pairs at 3.79 Å and in none of the Cr–Cr pairs at 5.34 Å. The real crystal's pattern can be another.", "The anisotropy is for 0 K, and includes the dipolar energy. We haven't tested the orbital moments against measurements.", "An element's sites are numbered as they come in the structure.", "The remaining notes are on the crystal's structure and ground state.", "r²SCAN puts the magnetic metals Cr, Fe and Co too low in energy beside many of their compounds, so one that has been made can seem unstable, most of all where that element is among its competing phases.", "r²SCAN can give a metal moments that are too large, or that the real one lacks, and can choose the wrong order."], "values": {"anisotropy_constant_MJ_per_m3": -0.44, "anisotropy_energy_meV_per_magnetic_atom": -0.15, "easy_plane_at_right_angles_to": "c", "direction_is_clear_of_the_k_point_error": true, "field_that_turns_it_out_of_the_plane_T": 4.4, "spin_magnetisation_T": 0.25, "orbital_moments_μB": {"spins along c": {"Cr": 0.011, "Fe": 0.057, "Rh1": 0.029, "Rh2": 0.027, "Rh3": 0.03}, "spins along a": {"Cr": 0.003, "Fe": 0.065, "Rh1": 0.022, "Rh2": 0.022, "Rh3": 0.027}}}, "structure": {"cell": {"a": 3.777, "c": 7.577}, "sites": [["Cr", "1a", 0, 0, 0], ["Fe", "1b", 0, 0, 0.5], ["Rh", "1c", 0.5, 0.5, 0], ["Rh", "1d", 0.5, 0.5, 0.5], ["Rh", "4i", 0, 0.5, 0.2488]], "relaxed_in": "r²SCAN", "starting_structure": "a calculated one from the Alexandria database"}, "ground_state": {"method": "r²SCAN", "program": "dft", "energy_above_hull_meV_per_atom": 11, "magnetic_order": "ferrimagnetic"}, "notes_on_the_results": {"notes": ["Spin–orbit coupling is added to the collinear state by second variation. In r²SCAN the spin moments within atomic spheres are Cr −2.64, Fe 3.35, Rh1 0.18, Rh2 0.41, Rh3 0.35 μB. The magnetic atoms are taken to be those of Cr and Fe.", "The spins lie in the plane at right angles to c. Along c they cost 0.150 meV per magnetic atom more, so K = −0.44 MJ/m³, to within about 0.05 from the k-points and how they are summed.", "In meV per magnetic atom, the energy along a less that along c is made of −0.102 from spin–orbit coupling in second variation with smearing, +0.023 from removing the smearing and −0.071 from the dipolar fields between the atoms (without a sample's shape). Half the change in each element's spin–orbit energy is Cr −0.070, Fe −0.047, Rh +0.029. That splits what two elements cause together equally between them, and would add up to the first part if second order were exact.", "Orbital moments are means over a site's atoms, projected on orthogonalised (Löwdin) atomic orbitals, in second variation, and positive where parallel to the atom's spin.", "As a magnet it has no easy axis, and so no magnetic hardness.", "The dipolar part is summed over the spin density of the run without spin–orbit coupling. It leaves out each atom's field on itself, taking an atom to be all the points that lie nearest to it.", "In its projected form, r²SCAN sees the spin density only along the direction that is being tested, so a tilt of the spins away from that direction has no exchange field.", "The finest k-mesh has 11,664 points. The directions' energies are summed on it by tetrahedra, which have no smearing but converge more slowly with the k-mesh. The density, the spin and orbital moments and the elements' shares have a Gaussian smearing of 0.1 eV. The PAW data and the cutoff, of 561 eV, are the defaults of the DFT code."]}, "run_times": {"this_property": ["r²SCAN single point (8 atoms, 432 k-points, spin-polarised): 57 s on 4 vCPUs (Intel Xeon).", "NumPy and SciPy, dipolar sum over the spin density: 8 s on 4 vCPUs (Intel Xeon).", "r²SCAN single point with force-theorem magnetic anisotropy, continued from the converged state, 2 runs (8 atoms, 432 k-points, spin-polarised): 7.8 min (3,456-point k-mesh for the non-self-consistent bands) and 19 min (11,664-point k-mesh for the non-self-consistent bands) on 4 vCPUs (Intel Xeon).", "Together these used 1.8 vCPU-hours."]}}